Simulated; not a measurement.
{"formula": "NaLiIrCl6", "space_group": "P-31c", "property": "plasma frequency and Fermi velocity", "method": {"name": "r²SCAN", "program": "The DFT code and BoltzTraP2 26.3.1", "known_error": "In our tests on 28 metals, its plasma frequencies missed the measured ones by 13% in the median and were mostly too high, most of all in the magnets Fe and FeSn, at 1.7 and 2.6 times the measured."}, "notes": ["BoltzTraP2 interpolated the bands from 192 irreducible k-points. The sums over the Fermi surface are at 300 K, without spin–orbit coupling. The plasma frequency is Drude's, unscreened. All electrons are taken to have one mean free path λ, which isn't calculated. Correlations that make electrons heavier are left out.", "These are the figures of the magnetic order that is given, and can change much with that order.", "The remaining notes are on the crystal's structure and ground state.", "The ground state's two gaps alone don't show whether spin–orbit coupling has inverted the bands.", "Without a U, r²SCAN can turn an insulating oxide or halide with moments into a metal.", "The magnetic orders were compared without spin–orbit coupling, which is strong on Ir, and can change which is lowest.", "r²SCAN can give a metal moments that are too large, or that the real one lacks, and can choose the wrong order."], "caution": "The crystal's structure or ground state is in some doubt; see the notes after the results.", "structure": {"cell": {"a": 6.333, "c": 11.803}, "sites": [["Na", "2b", 0, 0, 0], ["Li", "2c", "1/3", "2/3", 0.25], ["Ir", "2d", "2/3", "1/3", 0.25], ["Cl", "12i", 0.0249, 0.3719, 0.637]], "relaxed_in": "r²SCAN", "starting_structure": "a calculated one from the Alexandria database"}, "values": {"plasma_frequency_eV": 0.64, "rms_fermi_velocity_1e5_m_per_s": 1.16, "resistivity_times_mean_free_path_1e-16_ohm_m2": 146, "lowest_plasma_frequency_eV": 0.64, "highest_plasma_frequency_eV": 0.65, "resistivity_times_mean_free_path_along_best_axis_1e-16_ohm_m2": 137, "resistivity_times_mean_free_path_along_worst_axis_1e-16_ohm_m2": 150, "spin_polarisation_of_current_percent": -100}, "ground_state": {"method": "r²SCAN", "program": "dft", "energy_above_hull_meV_per_atom": 15, "magnetic_order": "ferromagnetic", "kind_of_order_is_decided_in_this_method": false}, "notes_on_the_results": {"notes": ["The plasma frequency is 0.64 eV in the ab plane and 0.65 along c, with a root mean square of 0.64.", "The resistivity times λ is 150 × 10⁻¹⁶ Ω m² in the ab plane and 137 along c, with a harmonic mean of 146.", "The mean plasma frequency is 0.01 eV for the majority spin and 0.64 eV for the minority spin, which add in squares. In these sums the two spins have 0.00 and 0.27 states per eV and atom. With one relaxation time, the current's spin polarisation is 100%, in favour of the minority spin.", "The remaining notes are on the crystal's structure and ground state.", "The magnetic order is undecided, since the lowest states are too close to rank with confidence.", "The Ir ions lie on a symmetry axis and, by a rough count from the net moment, may have their d level partly filled. Uniform strains that split it led to no clearly lower state, but no run started from a Jahn–Teller distortion that alternates from ion to ion. So r²SCAN could have missed a gap that needs such a distortion, or an order of the orbitals or charges.", "Spin–orbit coupling takes the ground state's largest spin moment from 0.51 to 0.30 μB."]}, "run_times": {"this_property": ["r²SCAN single point with band energies, 5 runs (18 atoms, 384 k-points, spin-polarised): from 22 s (bands at 72 k-points) to 3.0 min (bands at 320 k-points) on 16 vCPUs, summing to 8.4 min.", "BoltzTraP2, band interpolation and Boltzmann transport, 3 runs (18 atoms, 10 bands): from 3 s (35 irreducible k-points) to 4 s (192 irreducible k-points) on 4 vCPUs (AMD EPYC), summing to 10 s.", "Together these used 2.2 vCPU-hours."]}}